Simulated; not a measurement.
{"formula": "Ba7Fe(BO3)6", "space_group": "R-3", "property": "lattice thermal conductivity", "of": {"temperature_K": 600}, "method": {"name": "the phonons' Boltzmann equation with three-phonon, four-phonon and isotope scattering but none by electrons or spins, and wave-like tunnelling between branches, on forces from r²SCAN+U", "program": "The DFT code, phono3py 4.13 and FourPhonon 1.3, with our own scripts for the force constants", "known_error": "In our tests near 300 K, some in PBEsol, crystals that were too anharmonic for this method or had imaginary modes came out at 0.3 to 4 times the measured value."}, "notes": ["The crystal is taken as perfectly ordered, and any mixing of its elements on one kind of site, as in a solid solution, would usually lower the conductivity, and greatly if their masses differ widely.", "The forces are those of the ferromagnetic state that was calculated, at 0 K. Heat that the spins carry is left out, and so is their scattering of phonons. That scattering would lower the lattice's part, above all where the spins are disordered. In r²SCAN+U the crystal has no gap, or one of under 0.1 eV. Heat that electrons carry, which is most of a good metal's, is left out, and so is their scattering of phonons. In our test, InAs, InSb and black phosphorus, whose calculated gaps are under 0.1 eV, came within 13% of their measured conductivities. Cu, TiC and θ-TaN came within 15% of the lattice's part in published calculations that have that scattering, but W was 4 times as high. Al was about 2 to 3.5 times as high as published even without it. TiN, HfN, TaC and NbC, which were checked for their high values, were 4 to 9 times as high as published lattice parts.", "An element's sites are numbered in the order in which the structure lists them.", "The supercells' electrons are smeared by 0.2 eV, which weakens any anomaly that comes from the Fermi surface.", "Wavevectors q are in the reciprocal axes of the conventional cell.", "The remaining notes are on the crystal's structure and ground state.", "r²SCAN+U can choose the wrong magnetic order, or give one to a crystal that really has none."], "caution": "Some of these results are doubtful; see the notes after them.", "values": {"conductivity_W_per_m_K": null}, "structure": {"cell": {"a": 13.056, "c": 9.61}, "sites": [["Ba", "3a", 0, 0, 0], ["Ba", "18f", 0.0425, 0.471, 0.3013], ["Fe", "3b", 0, 0, 0.5], ["B", "18f", 0.059, 0.1914, 0.2531], ["O", "18f", 0.0072, 0.254, 0.2057], ["O", "18f", 0.0367, 0.1479, 0.3893], ["O", "18f", 0.0395, 0.8645, 0.1712]], "relaxed_in": "r²SCAN+U (U = 2.5 eV on Fe)", "starting_structure": "a guess, made by putting other elements into another crystal's structure, and relaxing or resizing it with learned potentials"}, "ground_state": {"method": "r²SCAN+U", "program": "dft", "energy_above_hull_meV_per_atom": 5, "magnetic_order": "ferromagnetic", "kind_of_order_is_decided_in_this_method": false}, "notes_on_the_results": {"notes": ["The conductivity isn't settled, since at 600 K the calculated widths of its phonons are on average 8.3% of their frequencies, and we trust this perturbation theory only up to 8%. Without four-phonon scattering, whose calculated rates are unsure once they are so high, the mean width would be 5.5%. The fitted force constants give no imaginary phonon.", "The solution itself came to 0.71 W/(m K), as a mean over directions. That and the figures below may be far off, and count as no values. In our tests, crystals that were too anharmonic mostly came out at 0.4 to 0.9 times their measured conductivities, but CuI at 4 times. The force constants were fitted to the forces in 48 randomly displaced supercells, without the long-range forces of Born charges, which need a gap.", "By direction, the solution came to 0.69 W/(m K) in the plane of a and b, and 0.74 along c.", "The heat capacity is 2.47 MJ/(m³ K). In displacements as large as classical thermal motion's, the cubic forces are 23% of the harmonic ones. The strongest bonds set that figure, which says little of a loosely held atom. Over all the modes, most of which carry little heat, the phonons' widths are on average 8.3% of their frequencies, and would be 5.5% without four-phonon scattering. Four-phonon collisions make 22% of the scattering of those that carry the heat.", "Half of the heat is carried by phonons below 39 cm⁻¹, and nine tenths below 89, in a spectrum that reaches 1258 and whose widest gap runs from 922 to 1141. Half is carried by free paths of over 6.6 nm, in modes that hold 0.42% of the heat capacity. Half is carried by phonons that are faster than 2.0 km/s, and half by those that live longer than 3.2 ps. These medians follow whichever modes still carry the heat, so more scattering can raise them.", "By frequency, 53% of the heat is carried below 40 cm⁻¹, and from there, in steps of 20 cm⁻¹, the shares are 29, 6, 5, 2, 0 and 1%, with 5% above 160. By branch, counted from the lowest at each wavevector, the first 6 carry 28, 33, 19, 2, 1 and 1%, and the other 90 together 18%.", "These are the 8 modes with the largest shares of the heat on this mesh of 135 wavevectors, each with its number of equivalent wavevectors, its frequency, speed and lifetime, and their joint share: branch 3 at q = (1/3, 0, 0), ×6, 40 cm⁻¹, 3.3 km/s, 3.6 ps, 9.3%; branch 2 at q = (1/3, 0, 0), ×6, 23 cm⁻¹, 2.4 km/s, 6.6 ps, 8.9%; branch 2 at q = (0, 1/3, 1/5), ×6, 27 cm⁻¹, 2.1 km/s, 6.8 ps, 5.9%; branch 1 at q = (1/3, 0, 0), ×6, 21 cm⁻¹, 2.2 km/s, 4.8 ps, 5.3%; branch 1 at q = (1/3, 0, 1/5), ×6, 28 cm⁻¹, 2.1 km/s, 5.9 ps, 5.1%; branch 3 at q = (0, 0, 1/5), ×2, 34 cm⁻¹, 4.3 km/s, 3.9 ps, 3.9%; branch 1 at q = (0, 1/3, 1/5), ×6, 25 cm⁻¹, 2.0 km/s, 4.9 ps, 3.7%; branch 2 at q = (1/3, 0, 1/5), ×6, 30 cm⁻¹, 2.3 km/s, 3.3 ps, 3.4%. The modes nearest Γ also stand for the longer waves that the mesh misses, so their shares, and those of the lowest frequencies, depend on the mesh. The four-phonon rates are sampled at random, so the lifetime and share of a mode that is scattered mostly that way can be far off.", "It would be 14% higher without four-phonon scattering, the same with one isotope of each element, and the same by relaxation times. Tunnelling between modes gives 54% of it, or 0.38 W/(m K), which is left out of the shares of the heat above. Our own correction for the longest sound waves, which phono3py's mesh samples poorly, gives 10% of the conductivity. In grains of 100 nm, whose walls scatter every phonon, it is 0.68 W/(m K), or 96% as much. That includes 0.38 W/(m K) of tunnelling, which was calculated again with the walls' scattering added to the modes' widths. Of the heat in those grains, tunnelling aside, half is carried below 40 cm⁻¹ and nine tenths below 93, and the lowest three branches carry 77%. With tunnelling, the conductivity within such a grain is 0.66 W/(m K) along a, 0.66 along b and 0.71 along c. Tunnelling isn't calculated again for the mean values without four-phonon scattering and with one isotope of each element, but is held at 0.38 W/(m K).", "By the fitted force constants, the lowest optical mode at Γ is 62 cm⁻¹, moving the atoms mostly perpendicular to c, with 87% of its kinetic energy on Ba (87% on Ba2) and 11% on O; and the lowest mode of the waves that double the cell, at q = (1/2, 0, 1/2), is 42 cm⁻¹, with 76% of its kinetic energy on Ba (76% on Ba2) and 16% on O. A mode can be low because its atoms are heavy, so these shares needn't show which atom is held most loosely.", "At 600 K its phonons are strongly damped. Heat then also shifts their frequencies, which is left out, and can change the value by a third or more.", "A separate calculation of its harmonic spectrum, by frozen waves, found no imaginary mode at its own wavevectors.", "The remaining notes are on the crystal's structure and ground state.", "The magnetic order is undecided, since the lowest states are too close to rank with confidence.", "The Fe ions lie on a symmetry axis and, by a rough count from the net moment, may have their d level partly filled. Uniform strains that split it led to no clearly lower state, but no run started from a Jahn–Teller distortion that alternates from ion to ion. So r²SCAN+U could have missed a gap that needs such a distortion, or an order of the orbitals or charges.", "The ground state's Fermi level lies less than 0.1 eV below a gap of about 2.4 eV, with 1 hole between them for every 32 atoms. A functional without exact exchange, or a high symmetry, can spread out a carrier that the real crystal traps.", "The crystal comes out as a metal with its U, which suits insulators: a U favours moments, and an order of charges or orbitals that would open a gap can be missed."]}, "run_times": {"this_property": ["Drawing of randomly displaced supercells: 2 s on 4 vCPUs (AMD EPYC).", "r²SCAN+U single point, 50 runs (spin-polarised): from 63 s (96 atoms, 12 k-points) to 28 min (160 atoms, 12 k-points) on 16 vCPUs (AMD EPYC), summing to 3.5 h.", "r²SCAN+U single point, 2 runs (160 atoms, 36 k-points, spin-polarised): 5.2 to 5.5 min each on 32 vCPUs (AMD EPYC).", "phono3py and FourPhonon, phonon Boltzmann transport with three-phonon scattering and randomly sampled four-phonon processes, after a fit of force constants to given forces (32 atoms, 135 three-phonon q-points): 5.9 min on 16 vCPUs (AMD EPYC).", "Together these used 63 vCPU-hours."]}}